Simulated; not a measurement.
{"formula": "Na2MnRh2S6", "space_group": "C2/m", "property": "magnetic ground state among collinear orders", "method": {"name": "r²SCAN", "program": "dft", "known_error": "On insulators without a U in our tests, it told rightly whether a magnet has a net moment or is an antiferromagnet in 124 of 135, missed measured ordered moments by 0.4 μB on average, and gave an order to 9 of 22 that really have none. Its competing phases and elements may have used any of our builds. Put on one zero, their energies agreed within 0.13 meV per atom in nine of ten, but about one magnetic run in fifty ended in another state."}, "notes": ["The moments are spins alone, and a site's is that within a sphere whose radius is about 0.4 of its atom's shortest bond.", "A label such as S1 counts that element's sites, in the structure's order.", "The nearest spins form triangles, whose three spins can't all be opposed. So a non-collinear order, which this search leaves out, may be lower."], "caution": "Some of these results are doubtful; see the notes after them.", "values": {"magnetic_order": "antiferromagnetic", "kind_of_order_is_decided_in_this_method": true, "net_moment_μB_per_formula_unit": 0.0, "site_moments_μB": {"Mn": [3.07, -3.07], "S1": [0.05, -0.05], "S2": [0.05, -0.05]}, "list_of_orders": [{"order": "the ground state's order (spins opposed in 2/3 of the Mn–Mn pairs at 6.09 Å and all at 6.83 Å)", "energy_meV_per_magnetic_atom": -2.9}, {"order": "spins opposed in 2/3 of the Mn–Mn pairs at 6.09 Å and none at 6.83 Å", "energy_meV_per_magnetic_atom": -2.8}, {"order": "spins opposed in none of the Mn–Mn pairs at 6.09 Å and all at 6.83 Å", "energy_meV_per_magnetic_atom": -0.1}, {"order": "parallel spins", "energy_meV_per_magnetic_atom": 0}]}, "structure": {"cell": {"a": 6.089, "b": 10.555, "c": 6.834, "beta": 107.46}, "sites": [["Na", "4g", 0, 0.1667, 0], ["Mn", "2c", 0, 0, 0.5], ["Rh", "4h", 0, 0.3325, 0.5], ["S", "4i", 0.2652, 0, 0.3088], ["S", "8j", 0.2297, 0.1657, 0.6904]], "relaxed_in": "r²SCAN", "starting_structure": "a calculated one from the Alexandria database"}, "ground_state": {"method": "r²SCAN", "program": "dft", "energy_above_hull_meV_per_atom": 5}, "notes_on_the_results": {"notes": ["By their coarse meshes of k-points, the list's energies can be several meV off.", "Spins are opposed in 2/3 of the Mn–Mn pairs at 6.09 Å and in all at 6.83 Å. With its spins parallel, the net moment is 3.00 μB per formula unit, which counts the spin outside the spheres too.", "This is the lowest state found from six collinear starts. The list's distances and energies, per Mn, are from rougher runs with fewer k-points, on the structure relaxed from parallel spins. With the full k-points, and relaxed only where that promised a gain, this state lies 2.9 meV per Mn below parallel spins. Relaxing this order promised next to no gain, so its structure is the one to which the parallel start relaxed.", "Without a U, the gap in r²SCAN of a compound with moments on an open d shell can be several times too narrow."]}}